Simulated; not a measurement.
{"formula": "Mn4CrTe8", "space_group": "C2/m", "property": "plasma frequency and Fermi velocity", "method": {"name": "r²SCAN+rVV10", "program": "The DFT code and BoltzTraP2 26.3.1", "known_error": "In our tests on 28 metals, its plasma frequencies missed the measured ones by 13% in the median and were mostly too high, most of all in the magnets Fe and FeSn, at 1.7 and 2.6 times the measured."}, "notes": ["BoltzTraP2 interpolated the bands from 3876 irreducible k-points. The sums over the Fermi surface are at 300 K, without spin–orbit coupling. The plasma frequency is Drude's, unscreened. All electrons are taken to have one mean free path λ, which isn't calculated. Correlations that make electrons heavier are left out.", "These are the figures of the magnetic order that is given, and can change much with that order.", "The remaining notes are on the crystal's structure and ground state.", "r²SCAN+rVV10 can give a metal moments that are too large, or that the real one lacks, and can choose the wrong order."], "structure": {"cell": {"a": 12.102, "b": 7.995, "c": 9.091, "beta": 130.74}, "sites": [["Mn", "4g", 0, 0.2668, 0], ["Mn", "4i", 0.2661, 0, 0.5118], ["Cr", "2c", 0, 0, 0.5], ["Te", "4i", 0.0308, 0, 0.8282], ["Te", "4i", 0.4472, 0, 0.168], ["Te", "8j", 0.2065, 0.2489, 0.6711]], "relaxed_in": "r²SCAN+rVV10", "starting_structure": "a calculated one, made by putting other elements into a structure from the Materials Project or the Crystallography Open Database and relaxing it with the learned potential PET-OMat"}, "values": {"plasma_frequency_eV": 2.75, "rms_fermi_velocity_1e5_m_per_s": 4.64, "resistivity_times_mean_free_path_1e-16_ohm_m2": 31.9, "lowest_plasma_frequency_eV": 2.53, "highest_plasma_frequency_eV": 2.96, "resistivity_times_mean_free_path_along_best_axis_1e-16_ohm_m2": 28.2, "resistivity_times_mean_free_path_along_worst_axis_1e-16_ohm_m2": 36.9, "spin_polarisation_of_current_percent": 84}, "ground_state": {"method": "r²SCAN+rVV10", "program": "dft", "energy_above_hull_meV_per_atom": 10, "magnetic_order": "ferromagnetic"}, "notes_on_the_results": {"notes": ["The plasma frequency is 2.96 eV at 20° from the normal to the bc plane, 2.75 along b and 2.53 at 20° from c, with a root mean square of 2.75.", "The resistivity times λ is 28.2 × 10⁻¹⁶ Ω m² at 13° from the normal to the bc plane, 31.8 along b and 36.9 at 13° from c, with a harmonic mean of 31.9.", "The mean plasma frequency is 2.64 eV for the majority spin and 0.79 eV for the minority spin, which add in squares. In these sums the two spins have 0.33 and 0.02 states per eV and atom, with root-mean-square velocities of 4.55 and 6.17 × 10⁵ m/s. With one relaxation time, the current's spin polarisation is 84%, in favour of the majority spin."]}, "run_times": {"this_property": ["r²SCAN+rVV10 single point with band energies, 21 runs (13 atoms, 256 k-points, spin-polarised): from 47 s (bands at 72 k-points) to 1.9 min (bands at 320 k-points) on 16 vCPUs, summing to 27 min.", "BoltzTraP2, band interpolation and Boltzmann transport, 4 runs (13 atoms, 15 bands): from 5 s (72 irreducible k-points) to 13 s (1,379 irreducible k-points) on 4 vCPUs (AMD EPYC), summing to 31 s.", "BoltzTraP2, band interpolation and Boltzmann transport (13 atoms, 15 bands, 3,876 irreducible k-points): 43 s on 32 vCPUs (AMD EPYC).", "Together these used 7.6 vCPU-hours."]}}